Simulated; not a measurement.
{"material": "amorphous Hf₈₀Lu₂₀ oxynitride with 50% N", "nominal_atomic_percent": {"Hf": 31.75, "Lu": 7.94, "N": 30.16, "O": 30.16}, "how_its_cells_were_made": "The learned potential PET-MAD-S 1.6 cooled 6 melts of about 99 atoms (starting temperature 4200 to 4500 K) at 99 to 830 K/ps, with its pressure corrected to DFT's, to 45% of their starting temperature, and then to 300 K in a few ps. VASP, in r²SCAN+rVV10 without spin, then relaxed each glass's atoms and volume at 0 K. Springs kept the hot anions from pairing. So fast a quench leaves more disorder than a real glass has, and the composition may really crystallise or unmix.", "cell": "Number 1 of 6. One cell's values scatter about the glass's.", "atoms_in_the_cell": {"Hf": 32, "Lu": 8, "N": 30, "O": 31}, "structure": {"method": "A learned potential's quench, last relaxed in r²SCAN+rVV10 by our DFT code.", "cubic_cell_side_angstrom": 10.94, "positions_angstrom": {"Hf": [[10.34, 4.39, 2.22], [8.4, 1.54, 4.05], [5.02, 4.59, 8.68], [5.09, 7.76, 9.87], [5.34, 9.99, 4.46], [0.16, 0.62, 6.69], [8.29, 8.1, 9.6], [2.32, 3.09, 7.57], [2.05, 4.94, 10.31], [4.56, 2.42, 10.85], [4.74, 5.05, 1.29], [5.63, 4.28, 5.68], [4.88, 6.8, 3.97], [2.75, 6.46, 7.01], [2.59, 1.36, 5.12], [4.97, 2.53, 3.36], [8.3, 10.15, 6.44], [1.47, 9.7, 3.48], [1.74, 1.97, 1.58], [6.7, 10.75, 9.27], [7.47, 1.99, 0.76], [2.17, 0.44, 9.66], [10.74, 3.91, 5.31], [10.15, 2.57, 10.02], [8.03, 7.51, 3.74], [1.81, 6.2, 3.32], [7.7, 5.1, 10.58], [10.27, 7.37, 1.5], [0.37, 8.46, 8.77], [5.11, 1.59, 7.33], [10.47, 5.32, 8.21], [8.28, 2.46, 7.71]], "Lu": [[10.31, 10.61, 1.08], [7.39, 4.55, 3.03], [7.18, 9.88, 1.74], [4.21, 10.48, 1.44], [6.73, 7.31, 6.75], [3.17, 9.73, 7.28], [2.24, 7.79, 0.24], [10.73, 7.73, 5.82]], "N": [[4.9, 4.64, 3.55], [4.02, 2.86, 5.91], [8.47, 0.76, 2.03], [0.95, 6.04, 1.35], [2.98, 4.93, 8.31], [5.83, 2.99, 1.69], [9.3, 1.09, 5.81], [1.09, 2.49, 5.89], [7.35, 9.1, 8.0], [0.96, 6.62, 9.5], [9.37, 3.34, 3.72], [6.79, 6.05, 4.71], [9.05, 4.18, 9.29], [1.53, 10.52, 5.35], [3.96, 6.16, 10.51], [6.84, 9.04, 10.68], [8.56, 8.23, 5.5], [3.14, 3.69, 0.74], [7.05, 0.8, 7.44], [0.75, 0.48, 2.56], [6.38, 3.44, 7.41], [0.65, 7.78, 3.8], [8.25, 1.49, 9.88], [4.08, 2.63, 8.86], [1.97, 9.45, 9.47], [5.97, 4.01, 10.4], [9.24, 6.08, 2.83], [0.69, 5.58, 6.39], [2.22, 0.93, 7.67], [3.11, 0.96, 0.46]], "O": [[3.15, 6.49, 4.98], [9.62, 7.14, 8.03], [1.6, 8.17, 7.03], [0.94, 4.41, 3.59], [8.94, 8.85, 2.24], [3.03, 1.95, 3.24], [0.31, 3.27, 0.78], [0.79, 8.94, 1.38], [5.52, 0.41, 2.91], [0.86, 3.69, 9.07], [10.29, 9.71, 7.21], [9.01, 6.68, 0.03], [4.1, 8.81, 0.29], [4.1, 7.88, 8.14], [6.75, 6.51, 9.15], [7.23, 10.62, 4.72], [3.61, 6.67, 2.33], [6.17, 8.44, 3.11], [9.93, 9.14, 10.2], [10.31, 1.73, 8.22], [6.61, 5.85, 1.42], [8.54, 3.78, 1.08], [5.91, 0.65, 0.22], [5.0, 5.78, 6.85], [6.74, 2.73, 4.47], [4.34, 0.18, 5.82], [4.74, 10.8, 8.65], [3.49, 9.63, 3.32], [9.36, 4.06, 6.75], [5.16, 8.3, 5.56], [0.49, 0.97, 10.66]]}}, "density": {"method": "The volume that VASP's r²SCAN+rVV10 gave after the learned potential's quench.", "known_error": "It was 4% from the measured density (root mean square) in 45 oxide glasses and dense films.", "g_per_cm3": 10.2}, "thermal_conductivity": {"method": "Calculated by the harmonic theory of Allen and Feldman, in r²SCAN+rVV10 without spin, by our plane-wave PAW DFT code. That relaxed the cell's atoms again at its volume, to 0.003 eV/Å, and found its force constants by perturbation theory, at 500 eV and Γ. They were interpolated to 4×4×4 wavevectors, with the long-ranged forces of the Born charges. A mode's diffusivity sums its couplings to the others by the heat flux, and we gave that sum's delta function a Gaussian's standard deviation of 1.1 meV, which is four spacings of the lower half of the modes. The modes have Bose–Einstein statistics, and the structure is frozen at every temperature. Anharmonicity, the long free paths of sound waves, any electrons' heat and a film's interfaces are left out.", "known_error": "It usually reads low, and it failed its check on films. For about 55 bulk oxide glasses at room temperature, it gave a median 0.8 of the measured value, and 0.65 to 1.1 for eight in ten. About a quarter of those were measured as diffusivities, which we multiplied by our own heat capacities. For 19 oxide and nitride films the median was 0.8 too, but that range was 0.5 to 1.6, and it predicted the changes between one laboratory's films no better than assuming none. In–Zn and In–Ga–Zn oxides read 0.45 to 0.75, and no oxide of Hf or Zr could be checked. Other temperatures are nearly unchecked, and the cold values can be much lower still, as Si₃N₄'s was at 100 K.", "at_300_k_w_per_m_k": 0.801, "along_x_y_and_z_at_300_k_w_per_m_k": [0.81, 0.82, 0.775], "by_temperature_w_per_m_k": {"100 K": 0.412, "150 K": 0.554, "200 K": 0.663, "250 K": 0.743, "300 K": 0.801, "400 K": 0.874, "500 K": 0.915, "600 K": 0.939}}, "dielectric_response": {"method": "Perturbation theory in r²SCAN+rVV10 by our DFT code, on a shifted 2×2×2 mesh, with the ions' part from the harmonic modes at Γ. One soft mode can dominate that part in a cell.", "known_error": "These weren't themselves checked against measurements. In 356 oxide cells both constants were a median 2% above those of a method in VASP, whose static constant erred by about 25% against measured oxides. That one was 1.6 to 1.8 times too high for five of nine films with much La or Zr, and only 0.4 to 0.6 of the four highest measured constants, those of Nb₂O₅, SrTa₂O₆, LaLuO₃ and a bismuth borate.", "electronic_dielectric_constant": 6.0, "static_dielectric_constant": 28.0, "mean_born_charges_e": {"Hf": 4.87, "Lu": 3.72, "N": -3.36, "O": -2.74}}, "notes_on_the_results": {"remarks": ["3 of the 6 melts showed Bragg peaks at first, and ended amorphous only when cooled again, faster."]}, "run_times": ["r²SCAN+rVV10 relaxation, perturbation theory with a field and Allen–Feldman sums in our DFT code (101 atoms): 990 s on 16 vCPUs (AMD EPYC)."]}